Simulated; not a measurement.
{"formula": "SrMoON2", "space_group": "Pmc2_1", "property": "orbital make-up of the electronic states", "method": {"name": "r²SCAN, with Löwdin's projections of the states", "program": "our DFT code", "known_error": "In our tests on 61 crystals, our DFT code and VASP agreed within 0.05 eV on a centre and 1 point on a share nine times in ten, but another choice of orbitals often changes a share by 10 to 60% of itself, and typically moves a centre by 0.1 eV, or by 0.3 for an early metal's d and 0.7 for a metal's p."}, "notes": ["Our DFT code projects the states on free atoms' orbitals, made orthogonal by Löwdin's method, and our own script averages over energy, so counts and shares are approximate.", "A shell's centre is the mean energy of the middle 80% of its filled states, over all its element's atoms, and its marks are the means around their 10% and 90% points. Its count includes its share of the bonds, so a formally empty shell has one too.", "What a shell has below the lowest energy that is counted, as in the 2s bands of N, O and F, is left out, so its count can be short.", "Energies are from the valence-band top, and states are counted down to −12 eV. A shell may have gaps between its marks, so its centre is a mean and needn't be a level. Weight in a distant band can pull a mark far out, and the centre too.", "The shares of the highest filled and the lowest empty state are means over any states that are degenerate with them. Those within 0.3 eV can differ, since a flatter band nearby can outweigh that state.", "The rest of the states lies in shells that aren't named, such as most elements' outer s, or in no orbital, as between the atoms. Most metals' empty p shells aren't projected on, so their neighbours' counts and shares take in part of that weight.", "The empty d shell of Sr is projected on for the shares, and not for the counts.", "The d shell of Sr is wide enough to take in part of the neighbours' states, so its weight in the filled states can be too high."], "values": {"filled_shells": {"Mo 4d": {"electrons_per_atom": 3.7, "centre_eV": -4.39, "lower_mark_eV": -5.4, "upper_mark_eV": -2.1}, "O 2p": {"electrons_per_atom": 5.0, "centre_eV": -3.4, "lower_mark_eV": -5.2, "upper_mark_eV": -1.5}, "N 2p": {"electrons_per_atom": 4.1, "centre_eV": -2.7, "lower_mark_eV": -5.1, "upper_mark_eV": -0.5}}, "shares_within_0.3_eV_of_the_valence_band_top_percent": {"N 2p": 77, "O 2p": 13, "Mo 4d": 5, "Sr 4d": 3, "the rest": 2}, "shares_within_0.3_eV_of_the_conduction_band_bottom_percent": {"Mo 4d": 72, "O 2p": 17, "N 2p": 6, "Sr 4d": 2, "the rest": 2}, "shares_of_the_highest_filled_state_percent": {"N 2p": 77, "O 2p": 16, "Mo 4d": 4, "Sr 4d": 2, "the rest": 2}, "shares_of_the_lowest_empty_state_percent": {"Mo 4d": 77, "O 2p": 18, "Sr 4d": 2, "N 2p": 1, "the rest": 1}}, "structure": {"cell": {"a": 3.722, "b": 6.117, "c": 5.998}, "sites": [["Sr", "2b", 0.5, 0.1789, 0], ["Mo", "2a", 0, 0.3084, 0.5001], ["O", "2a", 0, 0.073, 0.7069], ["N", "2a", 0, 0.4574, 0.168], ["N", "2b", 0.5, 0.2494, 0.4243]], "relaxed_in": "r²SCAN", "starting_structure": "a calculated one from the Open Quantum Materials Database"}, "ground_state": {"method": "r²SCAN", "program": "our DFT code", "energy_above_hull_meV_per_atom": 29, "magnetic_order": "none"}, "notes_on_the_results": {"notes": ["The remaining notes are on the crystal's structure and ground state.", "The crystal's relaxation began in space group Pmc2_1 with 20 atoms in the primitive cell, and ended within 0.03 Å of a smaller cell in that group.", "At its size, the gap in r²SCAN is typically 20 to 40% too narrow, by our tests, and can be under half the real one."]}, "run_times": {"this_property": ["Our DFT code, r²SCAN single point with density of states, 2 runs (10 atoms, 200 k-points, 1,350-point k-mesh for the density of states): 30 to 60 s each on 16 vCPUs (Intel Xeon).", "Of these, the runs added for the analysis of the shells (methods run: r²SCAN) used 8.0 vCPU-minutes.", "Of these, the runs added for the analysis of the band edges (methods run: r²SCAN) used 16 vCPU-minutes.", "A calculation may also rest on runs that weren't added for it."]}}